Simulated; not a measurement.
{"formula": "Mg6Co16Si7", "space_group": "Fm-3m", "property": "orbital make-up of the electronic states", "method": {"name": "r²SCAN, with Löwdin's projections of the states", "program": "our DFT code", "known_error": "In our tests on 61 crystals, our DFT code and VASP agreed within 0.05 eV on a centre and 1 point on a share nine times in ten, but another choice of orbitals often changes a share by 10 to 60% of itself, and typically moves a centre by 0.1 eV, or by 0.3 for an early metal's d and 0.7 for a metal's p."}, "notes": ["Our DFT code projects the states on free atoms' orbitals, made orthogonal by Löwdin's method, and our own script averages over energy, so counts and shares are approximate.", "A shell's centre is the mean energy of the middle 80% of its filled states, over all its element's atoms, and its marks are the means around their 10% and 90% points. Its count includes its share of the bonds, so a formally empty shell has one too.", "Energies are from the Fermi level, and states are counted down to −12 eV, or −17 for Si 3p. A shell may have gaps between its marks, so its centre is a mean and needn't be a level. Weight in a distant band can pull a mark far out, and the centre too.", "Densities of states are of both spins, and are converged to about 5%, except beside narrow peaks and in dips. Those at the Fermi level are averaged over about 0.1 eV, so beside a steep edge they take in its tail.", "The rest of the states lies in shells that aren't named, such as most elements' outer s, or in no orbital, as between the atoms. Most metals' empty p shells aren't projected on, so their neighbours' counts and shares take in part of that weight.", "The remaining notes are on the crystal's structure and ground state.", "r²SCAN puts the magnetic metals Cr, Fe and Co too low in energy beside many of their compounds, so one that has been made can seem unstable, most of all where that element is among its competing phases.", "r²SCAN can give a metal moments that are too large, or that the real one lacks, and can choose the wrong order."], "values": {"filled_shells": {"Co 3d": {"electrons_per_atom": 8.0, "centre_eV": -1.93, "lower_mark_eV": -4.1, "upper_mark_eV": -0.4}, "Si 3p": {"electrons_per_atom": 3.4, "centre_eV": -4.3, "lower_mark_eV": -6.3, "upper_mark_eV": -1.5}}, "states_at_the_fermi_level_per_eV_per_atom": 0.62, "mean_states_per_eV_per_atom_in_ranges_from_the_fermi_level": {"−1.5 to 0 eV": 1.41, "−0.3 to 0 eV": 1.23, "0 to 0.3 eV": 0.61, "0 to 1.5 eV": 0.51}, "shares_at_the_fermi_level_percent": {"Co 3d": 78, "Si 3p": 8, "the rest": 14}, "states_at_the_fermi_level_per_eV_per_atom_of_its_element": {"Co 3d": 0.87, "Si 3p": 0.21}}, "structure": {"cell": {"a": 11.232}, "sites": [["Mg", "24e", 0.2961, 0, 0], ["Co", "32f", 0.1182, 0.1182, 0.1182], ["Co", "32f", 0.3267, 0.3267, 0.3267], ["Si", "4a", 0, 0, 0], ["Si", "24d", 0, 0.25, 0.25]], "relaxed_in": "r²SCAN", "starting_structure": "a guess, made by putting other elements into another crystal's structure, and relaxing or resizing it with learned potentials"}, "ground_state": {"method": "r²SCAN", "program": "our DFT code", "energy_above_hull_meV_per_atom": 6, "magnetic_order": "antiferromagnetic"}, "notes_on_the_results": {"notes": ["Within 1.5 eV of the Fermi level the density of states, per eV and atom and averaged over about 0.1 eV, is highest (1.90) at −1.40 eV. It stays above half of that from −1.88 to −0.08 eV, which reaches beyond those 1.5 eV. Within 1.5 eV of the Fermi level it is lowest (0.25) at +0.50 eV."]}, "run_times": {"this_property": ["Our DFT code, r²SCAN single point with density of states (29 atoms, 6×6×6 k-mesh, 10×10×10 k-mesh for the density of states, spin-polarised): 2.6 min on 16 vCPUs (AMD EPYC)."]}}